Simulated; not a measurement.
{"formula": "Ca4SiN", "space_group": "Cmcm", "property": "orbital make-up of the electronic states", "method": {"name": "r²SCAN+rVV10, with Löwdin's projections of the states", "program": "our DFT code", "known_error": "In our tests on 61 crystals, our DFT code and VASP agreed within 0.05 eV on a centre and 1 point on a share nine times in ten, but another choice of orbitals often changes a share by 10 to 60% of itself, and typically moves a centre by 0.1 eV, or by 0.3 for an early metal's d and 0.7 for a metal's p."}, "notes": ["Our DFT code projects the states on free atoms' orbitals, made orthogonal by Löwdin's method, and our own script averages over energy, so counts and shares are approximate.", "A shell's centre is the mean energy of the middle 80% of its filled states, over all its element's atoms, and its marks are the means around their 10% and 90% points. Its count includes its share of the bonds, so a formally empty shell has one too.", "What a shell has below the lowest energy that is counted, as in the 2s bands of N, O and F, is left out, so its count can be short.", "Energies are from the valence-band top, and states are counted down to −12 eV. A shell may have gaps between its marks, so its centre is a mean and needn't be a level. Weight in a distant band can pull a mark far out, and the centre too.", "The shares of the highest filled and the lowest empty state are means over any states that are degenerate with them. Those within 0.3 eV can differ, since a flatter band nearby can outweigh that state.", "The rest of the states lies in shells that aren't named, such as most elements' outer s, or in no orbital, as between the atoms. Most metals' empty p shells aren't projected on, so their neighbours' counts and shares take in part of that weight.", "The empty d shell of Ca is projected on for the shares, and not for the counts.", "The d shell of Ca is wide enough to take in part of the neighbours' states, so its weight in the filled states can be too high.", "The remaining notes are on the crystal's structure and ground state.", "r²SCAN+rVV10 can choose the wrong magnetic order, or give one to a crystal that really has none."], "structure": {"cell": {"a": 4.759, "b": 18.548, "c": 6.766}, "sites": [["Ca", "4a", 0, 0, 0], ["Ca", "4c", 0, 0.4161, 0.25], ["Ca", "8f", 0, 0.1735, 0.0069], ["Si", "4c", 0, 0.5967, 0.25], ["N", "4c", 0, 0.9063, 0.25]], "relaxed_in": "r²SCAN+rVV10", "starting_structure": "a calculated one from the Alexandria database"}, "values": {"filled_shells": {"Si 3p": {"electrons_per_atom": 4.3, "centre_eV": -1.21, "lower_mark_eV": -2.4, "upper_mark_eV": -0.5}, "N 2p": {"electrons_per_atom": 4.9, "centre_eV": -2.3, "lower_mark_eV": -3.0, "upper_mark_eV": -1.4}}, "shares_within_0.3_eV_of_the_valence_band_top_percent": {"Ca 3d": 42, "Si 3p": 31, "N 2p": 5, "the rest": 22}, "shares_within_0.3_eV_of_the_conduction_band_bottom_percent": {"Ca 3d": 52, "Si 3p": 12, "N 2p": 2, "the rest": 33}, "shares_of_the_highest_filled_state_percent": {"Si 3p": 37, "Ca 3d": 34, "N 2p": 6, "the rest": 24}, "shares_of_the_lowest_empty_state_percent": {"Ca 3d": 51, "Si 3p": 7, "N 2p": 2, "the rest": 39}}, "ground_state": {"method": "r²SCAN+rVV10", "program": "our DFT code", "energy_above_hull_meV_per_atom": 46, "magnetic_order": "antiferromagnetic"}, "notes_on_the_results": {"notes": ["The remaining notes are on the crystal's structure and ground state.", "Each spin is spread over several atoms or lies between them. The spin density's absolute value adds up to 0.94 μB per formula unit, and the moments within atomic spheres, without their signs, to 0.18. The state that counts as parallel spins has a net moment of 0.99 μB per formula unit."]}, "run_times": {"this_property": ["Our DFT code, r²SCAN+rVV10 single point with density of states, 2 runs (24 atoms, 90 k-points, 288-point k-mesh for the density of states, spin-polarised): 89 s to 2.9 min each on 16 vCPUs (Intel Xeon).", "Of these, the runs added for the analysis of the shells (methods run: r²SCAN+rVV10) used 46 vCPU-minutes.", "A calculation may also rest on runs that weren't added for it."]}}